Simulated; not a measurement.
{"formula": "KYbO2", "space_group": "P6_3/mmc", "property": "band gap", "method": {"name": "HSE06, without phonons or spin–orbit coupling", "program": "dft", "known_error": "We have no test on such magnets, and in our tests on 44 magnetic insulators of 3d metals HSE06 missed the measured gap by 0.7 eV on average."}, "notes": ["The least direct gap is taken within one spin.", "Spin–orbit coupling, which is left out, splits a partly filled f shell, and may change this gap markedly.", "The remaining notes are on the crystal's structure and ground state.", "r²SCAN binds trivalent Yb too weakly, by about 0.6 eV for each Yb atom beyond its usual error, and divalent YbCl₂ by 0.4, in our tests against measurement. It also puts Yb's filled 4f levels too high, which narrows the gap of a compound of divalent Yb or closes it.", "r²SCAN can choose the wrong magnetic order, or give one to a crystal that really has none."], "caution": "The crystal's structure or ground state is in some doubt; see the notes after the results.", "values": {"band_gap_eV": 4.73, "gap_type": "indirect", "valence_top_at": "Γ", "conduction_bottom_at": "M", "least_direct_gap_eV": 4.96, "least_direct_gap_at": "Γ", "band_gap_with_spin_orbit_eV": null}, "structure": {"cell": {"a": 3.394, "c": 12.323}, "sites": [["K", "2c", "1/3", "2/3", 0.25], ["Yb", "2a", 0, 0, 0], ["O", "4f", "1/3", "2/3", 0.5918]], "relaxed_in": "r²SCAN", "starting_structure": "a guess, made by putting other elements into another crystal's structure, and relaxing or resizing it with learned potentials"}, "ground_state": {"method": "r²SCAN", "program": "dft", "energy_above_hull_meV_per_atom": 0, "band_gap_eV": 0.61, "band_gap_with_spin_orbit_eV": 0.38, "magnetic_order": "ferromagnetic", "kind_of_order_is_decided_in_this_method": false}, "notes_on_the_results": {"notes": ["Both edges belong to the minority spin.", "HSE06 with spin–orbit coupling isn't set up here for magnets. The change that the coupling makes in r²SCAN would leave a gap of 4.50 eV, but what it does to this partly filled shell there needn't hold in HSE06.", "The remaining notes are on the crystal's structure and ground state.", "The magnetic order is undecided, since the lowest states are too close to rank with confidence."]}, "run_times": {"this_property": ["HSE06 single point with band energies (8 atoms, 72 k-points, bands at 1 k-point, spin-polarised): 97 s on 16 vCPUs (Intel Xeon)."]}}